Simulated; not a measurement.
{"film": "amorphous In–Ga–Zn oxide (In:Ga:Zn = 3:1:2)", "defect": "one added H", "method": "Plane-wave PAW DFT in VASP 6.6.1, with the potentials In_d, Ga_d_GW, Zn, O and H, at 450 eV, in a periodic amorphous cell of about 72 metal atoms, made self-consistent at the one k-point (¼, ¼, ¼). Each run begins with a rough one in PBEsol, which in a charged cell gives a BRMIX warning, as it starts from neutral atoms. Every run is a single point at a structure that r²SCAN relaxed in our DFT code, in a cell that a learned potential had quenched. A defect's structure is a minimum from a search about one site. It needn't be the lowest there, nor its charge the stable one. The cell has one defect for about 100 O, and a uniform background cancels any charge. Its O are matched to the perfect film's by the least movement, which also names any vacant site, and a distance from the defect is from the nearest of that site and its H. r²SCAN and LAK are meta-GGAs, and HSE06 is a screened hybrid. A quadrupole coupling, as NMR sees it, is C_Q = eQV_zz/h, where V_zz is the largest principal value in size of the electric field gradient at the nucleus, with the atoms at rest and no spin. η is that tensor's asymmetry, from 0 to 1, and near 1 the sign of C_Q means little. Q is 2.85783 for ²H, −25.58 for ¹⁷O, 772 for ¹¹⁵In, 107 for ⁷¹Ga and 122 for ⁶⁷Zn, in mb (Pyykkö, Mol. Phys. 116, 1328, 2018), the last good to 8%. The cores are frozen, so their polarisation is left out. The atoms described are any H, any hydroxyl's O, the nearest metal to any H on metal and, where electrons are trapped, the nearby metal or pair of metals whose spheres gain most s electrons in r²SCAN. Beside an H, those must also match the metals that hold the electrons in our DFT code. If that leaves no O or no metal, the most changed one is added, which is that within 4 Å whose 1s level the defect moves most, up or down. In, Ga and Zn count as bonded to O within 2.65, 2.35 and 2.5 Å, and to H within 2.45, 2.2 and 2.25, and H to O within 1.3.", "film's_making": "The film is modelled by 7 cubic, periodic and stoichiometric cells of 168 atoms, with no surface and no hydrogen of their own. A learned potential cooled each from a melt, at 10 K/ps from 1,900 to 700 K, at no pressure. 1 more of this film's cells was dropped for beginning to crystallise. r²SCAN relaxed the cells to zero pressure, though a cube keeps a shear stress of about 1 GPa, and aged them: it put a vacancy (neutral, and +2) or a proton at each O, or a hydride beside each metal atom, relaxed, undid that and relaxed again, and kept any form that was over 0.04 eV lower with no O–O or metal–metal bond. A wider search can still find lower ones. A sputtered or ALD film isn't made so, and its structure may differ.", "known_errors": "Against PySCF's r²SCAN with all electrons in 11 small molecules, the gradients at In, Ga and Zn were on average 10 to 12% too small with the usual potentials, and 2 to 4% with semicore ones, which free the next s and p shells. With either they were about 4% too small at O, and 3% too large at H. In four cells of amorphous InGaZnO₄, semicore potentials raised In's by 10%, Ga's by 9% and Zn's by 4%. No value here is corrected for that. In five defects' cells with the usual potentials, a cutoff of 600 eV or four k-points moved an element's in r²SCAN by under 1% on average. No larger cell was tried, and no second code has repeated a film.", "lab_check": "Against seven measured couplings of Zn, Ga and O in crystalline oxides and hydroxides, r²SCAN's median miss was 20%, which misses our bar of 15%, LAK's 20% and HSE06's 18%. r²SCAN's were 20 to 26% too small at three Ga, 43% at the one Zn, and up to 17% too large at three O. With semicore potentials, which we tried afterwards, its median miss was 18%. We found none at In or H, or in a film.", "series": "Quadrupole couplings: added H atoms in amorphous In–Ga–Zn oxide (In:Ga:Zn = 3:1:2)", "cell": {"name": "cell 2, site 140", "atoms_with_no_defect": "In36 Ga12 Zn24 O96", "side_Å": 12.87, "film's_density_g/cm³": 6.19}, "charge": "−1", "hydrogen_is": "a hydroxyl", "atoms_within_4_Å_of_the_defect_or_described_below,_by_their_numbers_in_this_cell,_xyz_in_Å": "H 168: 0.00 0.00 0.00; O 154: 0.19 -0.91 -0.30; O 158: 0.39 2.01 0.26; Ga 36: -0.73 -1.25 -1.97; O 126: -1.84 0.65 1.54; O 97: 1.23 0.18 2.20; In 1: 1.08 -1.82 1.57; O 78: -0.86 0.52 -2.47; Zn 64: -2.46 -0.95 0.67; In 16: 2.39 1.29 0.22; In 14: -0.51 2.38 -1.57; O 139: 2.81 -0.77 0.20; O 140: -2.63 -0.91 -1.30; Zn 59: 2.29 -1.33 -1.63; O 121: -1.23 -2.39 1.61; O 137: 2.30 0.97 -2.04; In 10: -0.54 0.77 3.11; O 155: -2.54 2.16 -1.06; O 122: 0.87 -1.47 -3.12; O 87: -1.06 -3.03 -1.70; Ga 44: 0.03 3.38 1.44; Ga 47: -3.10 0.75 -2.17; In 34: 0.86 0.64 -3.72; In 17: -3.16 2.19 1.03; In 8: 4.12 3.54 0.42", "about_this_form": ["Its H is bonded as at charge +1, and metals nearby trap the two further electrons. Except in Ga-rich films with no In, such forms nearly always lie over their site's form at +1 in HSE06, even with the Fermi level at the conduction edge.", "The film doesn't go back once this defect is undone, so its changes include a lasting rearrangement."], "nuclei": [{"nucleus": "²H of atom 168", "is": "a hydroxyl's H", "neighbours_(and_how_many_O_each_metal_has)": "nearest O at 0.975 and 2.06 Å; its O has Ga at 1.94 Å (5 O), In at 2.26 Å (7 O)", "C_Q_MHz": {"r²SCAN": 0.264, "LAK": 0.263, "HSE06": 0.265}, "η": {"r²SCAN": 0.07, "LAK": 0.07, "HSE06": 0.07}}, {"nucleus": "¹⁷O of atom 154", "is": "a hydroxyl's O", "neighbours_(and_how_many_O_each_metal_has)": "Ga at 1.94 Å (5 O), In at 2.26 Å (7 O); H at 0.975 Å", "from_the_defect_Å": 0.97, "in_the_perfect_film": "Zn at 1.89 Å (4 O), In at 2.04 Å (5 O), In at 2.12 Å (6 O)", "moved_from_there_Å": 1.01, "in_the_perfect_film_in_r²SCAN": {"C_Q_MHz": 4.0, "η": 0.31}, "C_Q_MHz": {"r²SCAN": -6.52, "LAK": -6.84, "HSE06": -6.48}, "η": {"r²SCAN": 0.84, "LAK": 0.76, "HSE06": 0.88}}, {"nucleus": "¹¹⁵In of atom 16", "is": "a metal with a share of the trapped electrons", "neighbours": "O at 2.10, 2.12, 2.29 and 2.55 Å; nearest metal In at 2.84 Å", "from_the_defect_Å": 2.72, "in_the_perfect_film": "O at 2.04, 2.04, 2.04, 2.18 and 2.27 Å; nearest metal Zn at 3.09 Å", "moved_from_there_Å": 0.89, "s_electrons_gained_in_r²SCAN": 0.14, "in_the_perfect_film_in_r²SCAN": {"C_Q_MHz": 168, "η": 0.9}, "C_Q_MHz": {"r²SCAN": 316, "LAK": 324, "HSE06": 331}, "η": {"r²SCAN": 0.63, "LAK": 0.67, "HSE06": 0.66}}, {"nucleus": "¹¹⁵In of atom 8", "is": "a metal with a share of the trapped electrons", "neighbours": "O at 2.11, 2.22, 2.23 and 2.41 Å; nearest metal In at 2.84 Å", "from_the_defect_Å": 5.45, "in_the_perfect_film": "O at 2.16, 2.18, 2.20, 2.23 and 2.36 Å; nearest metal Ga at 3.04 Å", "moved_from_there_Å": 0.25, "s_electrons_gained_in_r²SCAN": 0.11, "in_the_perfect_film_in_r²SCAN": {"C_Q_MHz": 122, "η": 0.48}, "C_Q_MHz": {"r²SCAN": -328, "LAK": -339, "HSE06": -349}, "η": {"r²SCAN": 0.31, "LAK": 0.3, "HSE06": 0.31}}], "other_atoms_within_4_Å": {"columns": "the atom (and its neighbours), its distance from the defect in Å, C_Q in MHz in the perfect film in r²SCAN, the same here in r²SCAN, LAK and HSE06, and η here in r²SCAN", "rows": ["O 158 (In2Ga) 2.07 5.73 4.88 4.59 5.11 0.54", "Ga 36 (5 O) 2.44 -24.3 -31.7 -32.1 -32.7 0.59", "O 126 (In2Zn) 2.48 5.15 5.46 5.09 5.70 0.18", "O 97 (In3Zn) 2.52 2.44 3.16 2.99 3.30 0.23", "In 1 (7 O, was 6 O) 2.64 205 -267 -266 -281 0.93", "O 78 (In2Ga2, was In2Ga) 2.67 -4.63 3.13 2.96 3.29 0.91", "Zn 64 (4 O) 2.72 19.6 20.3 20.8 20.6 0.79", "In 14 (5 O) 2.89 -183 -206 -205 -218 0.83", "O 139 (In3Zn, was In3) 2.92 5.11 2.64 2.45 2.74 0.57", "O 140 (InGa2Zn) 3.07 3.21 2.34 2.20 2.41 0.61", "Zn 59 (5 O, was 4 O) 3.11 -23.3 22.7 23.3 23.0 0.38", "O 121 (In2Zn2) 3.14 -1.69 1.23 1.17 1.33 0.44", "O 137 (In2GaZn, was In2Ga) 3.23 4.48 3.63 3.39 3.83 0.55", "In 10 (5 O) 3.25 212 210 209 220 0.81", "O 155 (In2GaZn) 3.50 -2.32 -1.90 -1.83 -1.98 0.81", "O 122 (InGaZn2) 3.56 1.45 -2.10 -2.07 -2.09 0.64", "O 87 (In2GaZn) 3.63 -2.98 -2.07 -1.95 -2.22 0.67", "Ga 44 (4 O) 3.67 11.2 7.7 7.7 7.9 0.61", "Ga 47 (5 O, was 4 O) 3.86 10.1 10.3 10.3 10.7 0.64", "In 34 (6 O) 3.87 -238 -196 -196 -204 0.53", "In 17 (6 O) 3.98 -143 -139 -138 -148 0.53"]}, "run_times": ["r²SCAN ground state, with core levels and field gradients, in VASP, 2 runs (168 to 169 atoms): 549 to 961 s each on 16 vCPUs (AMD EPYC).", "LAK ground state, with core levels and field gradients, in VASP (169 atoms): 1,082 s on 16 vCPUs (AMD EPYC).", "HSE06 ground state, with core levels and field gradients, in VASP (169 atoms): 3,208 s on 16 vCPUs (AMD EPYC)."]}